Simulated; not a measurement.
{"formula": "NaCuO", "space_group": "I4/mmm", "property": "electronic permittivity and Born charges", "method": {"name": "HSE06 perturbation theory, with the ions held, on the structure from r²SCAN", "program": "our DFT code", "known_error": "In our tests of HSE06 on 19 crystals without moments, the electronic permittivity was typically 2% from the measured one, and at worst 35% too low."}, "notes": ["The indices and the reflectance, at normal incidence, hold well below the gap and above the vibrations, and the polarisability is by Clausius and Mossotti's relation. A single permittivity is a mean over directions, and the single index and the reflectance follow from the mean electronic permittivity. The principal indices are listed lowest first, and the birefringence is their spread.", "Tensors have x along a and y in the plane of a and b, and a Born tensor is that of the atom at its site's listed position, with a row for each direction of the field.", "The structure's stability wasn't tested in HSE06.", "The remaining notes are on the crystal's structure and ground state.", "r²SCAN puts Cu's and Ag's filled d levels too high, so such a compound's gap is typically 0.8 to 1.5 eV too narrow, and can close."], "values": {"electronic_permittivity": 3.67, "refractive_index": 1.92, "principal_refractive_indices": [1.812, 1.966, 1.966], "birefringence": 0.154, "reflectance_below_the_gap": 0.099, "electronic_polarisability_Å3_per_formula_unit": 5.02, "electronic_permittivity_tensor": [[3.87, 0, 0], [0, 3.87, 0], [0, 0, 3.28]], "born_charges_e": [{"site": "Na", "mean": 1.09, "tensor": [[0.91, 0, 0], [0, 1.22, 0], [0, 0, 1.15]]}, {"site": "Cu", "mean": 0.36, "tensor": [[0.7, -0.78, 0], [-0.78, 0.7, 0], [0, 0, -0.3]]}, {"site": "O", "mean": -1.46, "tensor": [[-1.57, 0, 0], [0, -1.96, 0], [0, 0, -0.85]]}]}, "structure": {"cell": {"a": 8.748, "c": 4.665}, "sites": [["Na", "8i", 0.3268, 0, 0], ["Cu", "8h", 0.3511, 0.3511, 0], ["O", "8j", 0.2052, 0.5, 0]], "relaxed_in": "r²SCAN", "starting_structure": "a measured one from the Crystallography Open Database"}, "ground_state": {"method": "r²SCAN", "program": "our DFT code", "energy_above_hull_meV_per_atom": 0, "magnetic_order": "none"}, "repeats": [{"of": "the electrons' response", "report": ["Electronic permittivity: no result. By our estimate, VASP's finite fields in HSE06 would take longer for this cell and gap than we allow."]}], "run_times": {"this_property": ["Our DFT code, HSE06 single point (12 atoms, 24 k-points): 12 s on 16 vCPUs (AMD EPYC).", "Our DFT code, HSE06 DFPT permittivity and Born charges with their ground state (12 atoms, 24 k-points, further k-points of its own for the field's response): 47 s on 16 vCPUs (AMD EPYC).", "Together these used 16 vCPU-minutes."]}}